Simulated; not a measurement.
{"formula": "La2MgIr2", "space_group": "C2/c", "property": "relaxed structure and formation energy", "method": {"name": "r²SCAN", "program": "our DFT code", "known_error": "On alloys and other crystals with few anions or none in our tests, it missed measured formation enthalpies by 0.05 eV per atom and volumes by 1.5% on average. Its competing phases and elements may have used any of our builds. Put on one zero, their energies agreed within 0.13 meV per atom in nine of ten, but about one magnetic run in fifty ended in another state."}, "notes": ["A learned potential took the relaxation's first steps, and DFT finished it. No distortion of lower symmetry was looked for, except any that an order of spins or orbitals brings, so the crystal may be unstable against one.", "The values with spin–orbit coupling rest on a further run, with no atom moved. All the others leave it out. In our tests on six compounds, our DFT code and VASP differed by 0.01 eV per atom on average in the coupling's effect on the formation energy.", "The hull is built from a list of measured and predicted phases of these elements, in the same method. Most of those were relaxed by a learned potential and then loosely by DFT, which in a few left the potential's cell as it was.", "In our tests the cohesive energies of 22 transition metals missed by 0.4 eV per atom on average, and a compound carries its elements' errors in proportion.", "The states at the Fermi level are averaged over about 0.1 eV.", "The formation energy is relative to double hcp La, hcp Mg and fcc Ir.", "Our list of phases has no other structure of this formula, so none was compared."], "values": {"formation_energy_eV_per_atom": -0.684, "energy_above_hull_meV_per_atom": 29, "cohesive_energy_eV_per_atom": 5.45, "band_gap_eV": 0.0, "states_at_fermi_level_per_eV_per_atom": 0.39, "unenhanced_sommerfeld_coefficient_mJ_per_K2_per_mol_of_atoms": 0.92, "density_g_per_cm3": 9.74, "volume_Å3_per_atom": 23.4, "magnetic_order": "none", "formation_energy_with_spin_orbit_eV_per_atom": -0.666, "band_gap_with_spin_orbit_eV": 0.0, "states_at_fermi_level_with_spin_orbit_per_eV_per_atom": 0.39, "dimensions_of_bonding": 3, "is_polar": false, "nearest_neighbours_Å": {"Ir–Ir": 2.68, "Mg–Ir": 2.74, "La–Ir": 2.93}, "neighbours": {"La": "6 Ir at 2.93 to 3.47 Å, 4 Mg at 3.30 to 3.63 Å and 5 La at 3.64 to 3.94 Å", "Mg": "4 Ir at 2.74 Å and 8 La at 3.30 to 3.63 Å [distorted icosahedron]", "Ir": "1 Ir at 2.68 Å, 2 Mg at 2.74 Å and 6 La at 2.93 to 3.47 Å [1 more Ir at 3.31 Å]"}, "lowest_mixture_of_other_formulas": [{"formula": "LaMgIr", "space_group": "Pnma", "share_of_atoms": 0.6, "formation_energy_eV_per_atom": -0.655, "structure_is_from": "Alexandria"}, {"formula": "LaIr", "space_group": "P6_3/mmc", "share_of_atoms": 0.4, "formation_energy_eV_per_atom": -0.8, "structure_is_from": "Alexandria"}], "energy_above_that_mixture_meV_per_atom": 29}, "structure": {"cell": {"a": 10.397, "b": 5.696, "c": 8.345, "beta": 108.73}, "sites": [["La", "8f", 0.1465, 0.1491, 0.148], ["Mg", "4e", 0, 0.6141, 0.25], ["Ir", "8f", 0.1392, 0.3446, 0.5227]], "relaxed_in": "r²SCAN", "before_relaxation": {"source": "a calculated one from the Alexandria database", "space_group": "C2/c", "cell": {"a": 10.411, "b": 5.707, "c": 8.375, "beta": 108.48}, "sites": [["La", "8f", 0.1463, 0.1493, 0.1482], ["Mg", "4e", 0, 0.6208, 0.25], ["Ir", "8f", 0.1387, 0.3468, 0.521]]}}, "notes_on_the_results": {"notes": ["The relaxed crystal is itself among the listed phases, one from Alexandria.", "No lower state came from starting with parallel or opposed spins."]}, "run_times": {"relaxation_and_ground_state": ["The learned potential PET-MAD, first guess at the structure, which DFT may not use (10 atoms): 9 s on 4 vCPUs (AMD EPYC).", "Our DFT code, r²SCAN single point, 2 runs (10 atoms): 12 s (144 k-points, light settings) and 18 s (48 k-points, spin-polarised) on 4 vCPUs (AMD EPYC).", "Our DFT code, r²SCAN single point, 9 runs: from 10 s (10 atoms, 144 k-points, spin-polarised, light settings) to 17 s (20 atoms, 72 k-points, spin-polarised, light settings) on 16 vCPUs (AMD EPYC), summing to 2.0 min.", "Our DFT code, r²SCAN relaxation (10 atoms, 192 k-points, 7 steps): 16 s on 16 vCPUs (AMD EPYC).", "Our DFT code, r²SCAN single point with band energies (10 atoms, 192 k-points, bands at 297 k-points): 24 s on 16 vCPUs (AMD EPYC).", "Our DFT code, r²SCAN single point with density of states (10 atoms, 90 k-points, 720-point k-mesh for the density of states): 13 s on 16 vCPUs (AMD EPYC).", "Our DFT code, r²SCAN+SOC single point with density of states (10 atoms, 90 k-points, 720-point k-mesh for the density of states): 54 s on 16 vCPUs (AMD EPYC).", "Together these used 63 vCPU-minutes."]}}